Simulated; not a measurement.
{"formula": "(H3O)2ZrF6", "space_group": "C2/c", "property": "relaxed structure and formation energy", "method": {"name": "r²SCAN+rVV10", "program": "dft", "known_error": "On molecular and organic crystals with hydrogen in our tests, none with a Hubbard U, it put 14 formation energies 0.1 eV per atom below their measured enthalpies, and made volumes 5% too small, on average. Its competing phases and elements may have used any of our builds. Put on one zero, their energies agreed within 0.13 meV per atom in nine of ten, but about one magnetic run in fifty ended in another state."}, "notes": ["A learned potential took the relaxation's first steps, and DFT finished it. No distortion of lower symmetry was looked for, except any that an order of spins or orbitals brings, so the crystal may be unstable against one.", "The hull is built from a list of measured and predicted phases of these elements, in the same method. Most of those were relaxed by a learned potential and then loosely by DFT, which in a few left the potential's cell as it was.", "In our tests the cohesive energies of 22 transition metals missed by 0.4 eV per atom on average, and a compound carries its elements' errors in proportion.", "The formation energy leaves out zero-point energy, which matters with so much hydrogen.", "A label such as H1 counts that element's sites, in the structure's order.", "Our list of phases has no other structure of this formula, so none was compared.", "The gap in r²SCAN+rVV10 is typically 20 to 30% too narrow, by our tests."], "values": {"formation_energy_eV_per_atom": -2.29, "energy_above_hull_meV_per_atom": 0, "cohesive_energy_eV_per_atom": 4.36, "band_gap_eV": 7.11, "gap_is_direct": true, "least_direct_gap_eV": 7.11, "density_g_per_cm3": 2.99, "volume_Å3_per_atom": 9.0, "magnetic_order": "none", "dimensions_of_bonding": 1, "is_polar": false, "nearest_neighbours_Å": {"O–H": 1.01, "H–F": 1.45, "Zr–F": 2.03}, "neighbours": {"Zr": "8 F at 2.03 to 2.20 Å [ZrF₈ triangular dodecahedron]", "O": "3 H (2 at 1.01 and 1 at 1.02 Å)", "H1 and H2": "1 O at 1.01 Å, facing 1 F at 1.51 to 1.52 Å (O–H···F 177 to 179°)", "H3": "1 O at 1.02 Å, facing 1 F at 1.45 Å (O–H···F 174°)", "F1": "2 Zr at 2.09 and 2.20 Å (112° apart)", "F2": "2 H at 1.51 and 1.52 Å (bonded to other atoms) and 1 Zr at 2.14 Å", "F3": "1 H at 1.45 Å (bonded to another atom) and 1 Zr at 2.03 Å"}, "shortest_distances_of_other_pairs_Å": {"Zr–Zr": 3.56}, "lowest_mixture_of_other_formulas": [{"formula": "(H3O)F", "space_group": "Pnma", "share_of_atoms": 0.667, "formation_energy_eV_per_atom": -1.363, "structure_is_from": "the Materials Project"}, {"formula": "ZrF4", "space_group": "P2_1/c", "share_of_atoms": 0.333, "formation_energy_eV_per_atom": -4.088, "structure_is_from": "the Materials Project"}], "energy_above_that_mixture_meV_per_atom": -19}, "structure": {"cell": {"a": 6.892, "b": 12.484, "c": 6.662, "beta": 109.51}, "sites": [["Zr", "4e", 0, 0.0498, 0.25], ["O", "8f", 0.0688, 0.3227, 0.0011], ["H", "8f", 0.0846, 0.3184, 0.573], ["H", "8f", 0.1164, 0.2693, 0.1207], ["H", "8f", 0.1147, 0.3979, 0.0547], ["F", "8f", 0.0078, 0.0916, 0.5563], ["F", "8f", 0.1883, 0.1906, 0.3042], ["F", "8f", 0.2018, 0.5009, 0.1401]], "relaxed_in": "r²SCAN+rVV10", "before_relaxation": {"source": "a calculated one from the Materials Project", "space_group": "C2/c", "cell": {"a": 7.375, "b": 12.78, "c": 6.819, "beta": 112.9}, "sites": [["Zr", "4e", 0, 0.0472, 0.25], ["O", "8f", 0.0663, 0.3221, 0.0094], ["H", "8f", 0.0814, 0.3224, 0.5636], ["H", "8f", 0.117, 0.2669, 0.1262], ["H", "8f", 0.1261, 0.3966, 0.0564], ["F", "8f", 0.0236, 0.09, 0.5616], ["F", "8f", 0.1875, 0.1837, 0.2996], ["F", "8f", 0.2124, 0.4963, 0.1043]]}}, "notes_on_the_results": {"notes": ["Through its 8 F, Zr shares edges with 2 Zr. That count leaves out O.", "The strongest bonds, judged by their lengths, form chains and separate H₃O groups, and the shortest contact between those is H–F at 1.45 Å. Between atoms other than H it is O–F at 2.47 Å.", "The formation energy is relative to ω-Zr (lower in r²SCAN+rVV10 than its usual form), O₂ molecules, H₂ molecules and F₂ molecules.", "No moments survive from a start with parallel spins.", "The band gap is direct, at Γ. The valence bands are as high at a point near k = (0.44, 0, −0.53), to within 0.01 eV. The conduction bands are as low at the zone-boundary point k = (0, 1, 0), to within 0.01 eV. Here k is in the reciprocal axes of the conventional cell."]}, "run_times": {"relaxation_and_ground_state": ["The learned potential PET-MAD, first guess at the structure, which DFT may not use (30 atoms): 20 s on 4 vCPUs (AMD EPYC).", "r²SCAN+rVV10 single point (30 atoms, 36 k-points, spin-polarised): 7 s on 16 vCPUs (AMD EPYC).", "r²SCAN+rVV10 relaxation, 2 runs (30 atoms): 12 s (135 k-points, 2 steps) and 17 s (36 k-points, 10 steps) on 16 vCPUs (AMD EPYC).", "r²SCAN+rVV10 single point with band energies, 2 runs (30 atoms, 36 k-points): 9 s (bands at 66 k-points) and 9 s (bands at 60 k-points) on 16 vCPUs (AMD EPYC).", "Together these used 16 vCPU-minutes."]}}